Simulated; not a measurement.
{"material": "amorphous Si₈₁Zr₁₉ oxynitride with 64% N", "family": "silicate glasses and oxynitrides", "design": {"base": "Si", "second": "Zr", "second_percent": 19, "third": null, "third_percent": 0, "fourth": null, "fourth_percent": 0, "nitrogen": 64}, "nominal_atomic_percent": {"N": 38.55, "O": 21.69, "Si": 32.2, "Zr": 7.55}, "method": "One cell of this glass, which learned potentials quenched from the melt and DFT then relaxed. One cell's values scatter about the glass's. Springs kept the hot anions from pairing. So fast a quench leaves more disorder than a real glass has, and the composition may really crystallise or unmix. VASP then calculated the cells in r²SCAN+rVV10 at one k-point, without spin. A cell counts as relaxed if no force is over 0.15 eV/Å. A learned potential proposes how the ions follow a strain or a field, and directions in which it slides are pinned. That can leave one cell's modulus a fifth too high. The moduli are Voigt's averages, an upper bound. Neighbours are counted within 1.32 times the cation's usual distance to its three nearest anions, and their means are over the cations. The mean bond length averages each kind of bond's median. The formation energy is from the elements' crystals and molecules, whose runs had their own cutoff and k-meshes, with no correction. The electrons' responses are plain r²SCAN's. The spectrum is of independent electrons on a finer mesh, with the empty bands raised by HSE06's shift. Tauc's line is fitted where α is 30,000 to 200,000 per cm, and no gap is given where it ends well below the cells' lowest transitions. The index is at 633 nm, from ε∞ in a finite field, with that spectrum's dispersion.", "check_against_measurements": {"summary": "Against measurements on dense films and bulk glasses of oxides and oxynitrides, this method's mean error, and its root-mean-square error in a change, were: density 1% low and 5% (45 cases); Young's modulus 18% low and 21% (29 cases); index 1% high and 3% (34 cases); dielectric constant κ 3% low and 37% (76 cases); Tauc gap 13% low and 23% (31 cases, and 1 with no value). Over amorphous materials of all sorts, they were 1% high and 2% for 50 bond lengths, and 1% high and 13% for 53 coordination numbers. No formation energy or thermal conductivity was compared.", "properties": {"density": {"bar": "met", "least_change_taken_as_resolved": "12%"}, "Young's modulus": {"bar": "missed, with an error in a change of 21% (23% among films), against a bar of 11% and 64% for predicting no change", "least_change_taken_as_resolved": "26%"}, "refractive index": {"bar": "missed, with an error in a change of 4.1% among films, against a bar of 3.5% and 19% for predicting no change", "least_change_taken_as_resolved": "7%"}, "dielectric constant κ": {"bar": "missed, with an error in a change of 37% (45% among films), against a bar of 15% and 90% for predicting no change", "least_change_taken_as_resolved": "45%"}, "Tauc gap": {"bar": "missed, with an error in a change of 23%, against a bar of 9% and 39% for predicting no change", "least_change_taken_as_resolved": "26%"}, "mean bond length": {"bar": "missed, with an error in a change of 2.7% among films, against a bar of 2% and 22% for predicting no change", "least_change_taken_as_resolved": "4%"}, "mean coordination number": {"bar": "missed, with an error in a change of 13% (15% among films), against a bar of 10% and 69% for predicting no change", "least_change_taken_as_resolved": "17%"}}}, "atoms_in_the_cell": {"N": 40, "O": 22, "Si": 33, "Zr": 8}, "density_g_per_cm3": 3.339, "youngs_modulus_gpa": 161.55, "mean_coordination": 4.268, "mean_bond_length_angstrom": 1.824, "formation_energy_ev_per_atom": -1.805, "bulk_modulus_gpa": 116.993, "shear_modulus_gpa": 63.609, "failures": [], "structure_from_the_learned_potential": {"cubic_cell_side_angstrom": 10.85, "positions_angstrom": {"N": [[9.969, 9.183, 1.512], [8.111, 7.513, 0.055], [8.09, 3.921, 3.849], [9.971, 4.386, 1.873], [0.448, 0.547, 6.261], [5.758, 5.685, 0.112], [1.456, 4.72, 0.375], [3.767, 9.394, 5.42], [5.556, 2.438, 3.294], [4.761, 3.341, 0.731], [5.827, 8.074, 4.046], [3.743, 9.771, 0.079], [8.433, 9.197, 8.583], [5.004, 6.843, 6.418], [1.399, 10.295, 1.144], [5.88, 2.006, 8.661], [3.485, 1.395, 2.168], [2.12, 7.565, 0.289], [2.871, 4.825, 6.19], [4.474, 1.302, 6.266], [4.429, 5.342, 8.271], [10.514, 5.414, 4.403], [10.336, 0.057, 10.039], [8.521, 4.529, 6.453], [3.107, 8.579, 2.702], [5.662, 4.047, 5.656], [7.339, 3.554, 1.059], [5.796, 0.726, 0.572], [5.754, 5.154, 2.906], [10.197, 2.74, 10.469], [9.649, 0.05, 3.991], [6.235, 7.58, 8.969], [10.61, 8.198, 9.958], [9.499, 1.932, 7.794], [7.776, 9.394, 2.386], [5.655, 8.234, 0.98], [2.954, 5.683, 2.382], [1.155, 2.383, 1.554], [5.836, 9.393, 6.842], [3.755, 0.0, 8.222]], "O": [[6.189, 10.23, 9.365], [1.546, 0.769, 3.678], [1.069, 9.321, 4.582], [1.764, 9.272, 9.134], [8.832, 6.702, 8.334], [9.158, 0.987, 1.535], [6.887, 10.616, 4.463], [3.533, 2.94, 8.622], [7.871, 1.788, 5.515], [8.022, 1.271, 9.981], [7.265, 4.395, 8.598], [1.562, 6.435, 8.623], [3.769, 8.139, 8.584], [8.842, 6.83, 2.581], [10.485, 3.032, 5.331], [9.982, 4.605, 8.722], [2.726, 3.486, 3.863], [0.858, 2.998, 7.823], [5.214, 10.262, 2.554], [8.665, 10.354, 6.41], [0.579, 6.629, 2.276], [2.463, 7.167, 4.808]], "Si": [[0.031, 9.664, 0.176], [4.562, 5.178, 6.397], [10.288, 3.033, 8.83], [8.631, 5.166, 8.007], [0.234, 3.584, 0.813], [0.435, 10.819, 4.652], [6.477, 0.898, 9.87], [9.423, 1.236, 10.784], [9.009, 7.869, 9.464], [5.222, 9.933, 0.924], [9.172, 10.417, 2.41], [4.293, 1.625, 7.981], [5.093, 1.855, 1.67], [4.404, 10.434, 6.636], [5.202, 8.317, 5.595], [2.586, 9.032, 1.169], [10.121, 5.861, 2.814], [5.987, 4.521, 1.336], [4.862, 7.04, 8.135], [8.622, 8.119, 1.581], [1.779, 6.187, 1.234], [9.395, 4.27, 5.032], [1.336, 7.713, 9.584], [1.821, 0.905, 1.997], [8.29, 0.274, 5.083], [6.765, 9.117, 8.296], [6.254, 3.922, 3.991], [10.79, 2.096, 6.61], [6.419, 9.519, 3.373], [2.567, 8.717, 4.318], [3.373, 9.588, 9.279], [8.447, 3.78, 2.201], [6.417, 7.236, 10.661]], "Zr": [[1.868, 5.385, 4.356], [7.15, 2.93, 6.887], [2.306, 4.651, 8.087], [9.89, 10.583, 7.965], [3.827, 1.89, 4.294], [2.875, 3.625, 1.729], [5.418, 4.029, 9.564], [4.735, 7.034, 2.498]]}}, "structure_relaxed_by_dft": {"cubic_cell_side_angstrom": 10.85, "positions_angstrom": {"N": [[9.975, 9.179, 1.51], [8.11, 7.515, 0.055], [8.082, 3.916, 3.856], [9.984, 4.383, 1.891], [0.483, 0.546, 6.261], [5.728, 5.706, 0.131], [1.461, 4.728, 0.377], [3.778, 9.395, 5.401], [5.549, 2.421, 3.303], [4.778, 3.338, 0.734], [5.823, 8.068, 4.033], [3.737, 9.778, 0.073], [8.434, 9.194, 8.575], [4.999, 6.841, 6.416], [1.399, 10.306, 1.147], [5.869, 2.008, 8.658], [3.492, 1.405, 2.161], [2.103, 7.575, 0.289], [2.857, 4.826, 6.187], [4.463, 1.297, 6.259], [4.425, 5.343, 8.269], [10.501, 5.419, 4.423], [10.324, 0.065, 10.043], [8.502, 4.528, 6.462], [3.124, 8.582, 2.689], [5.649, 4.034, 5.662], [7.353, 3.59, 1.06], [5.797, 0.724, 0.566], [5.742, 5.148, 2.919], [10.196, 2.744, 10.479], [9.668, 0.046, 3.999], [6.233, 7.581, 8.966], [10.604, 8.208, 9.95], [9.498, 1.914, 7.798], [7.786, 9.386, 2.396], [5.661, 8.252, 0.972], [2.964, 5.689, 2.368], [1.173, 2.387, 1.543], [5.832, 9.387, 6.836], [3.755, 10.845, 8.21]], "O": [[6.197, 10.238, 9.35], [1.576, 0.781, 3.687], [1.08, 9.318, 4.562], [1.754, 9.283, 9.137], [8.824, 6.703, 8.335], [9.157, 0.979, 1.543], [6.911, 10.601, 4.47], [3.526, 2.938, 8.62], [7.864, 1.794, 5.51], [8.01, 1.302, 9.997], [7.257, 4.4, 8.614], [1.546, 6.441, 8.62], [3.764, 8.142, 8.585], [8.834, 6.816, 2.572], [10.471, 3.022, 5.346], [9.97, 4.596, 8.723], [2.723, 3.504, 3.859], [0.851, 2.997, 7.823], [5.227, 10.276, 2.557], [8.687, 10.384, 6.429], [0.585, 6.617, 2.296], [2.51, 7.162, 4.791]], "Si": [[0.032, 9.674, 0.176], [4.549, 5.173, 6.394], [10.276, 3.023, 8.837], [8.621, 5.165, 8.011], [0.243, 3.587, 0.817], [0.455, 10.824, 4.655], [6.473, 0.905, 9.864], [9.414, 1.246, 10.791], [9.004, 7.868, 9.467], [5.213, 9.941, 0.924], [9.181, 10.41, 2.417], [4.28, 1.62, 7.974], [5.103, 1.847, 1.679], [4.405, 10.431, 6.622], [5.205, 8.309, 5.587], [2.582, 9.04, 1.167], [10.117, 5.86, 2.833], [5.989, 4.53, 1.344], [4.859, 7.042, 8.131], [8.624, 8.114, 1.582], [1.778, 6.195, 1.237], [9.386, 4.267, 5.042], [1.329, 7.718, 9.583], [1.833, 0.913, 1.992], [8.306, 0.278, 5.085], [6.766, 9.116, 8.285], [6.242, 3.904, 3.998], [10.789, 2.082, 6.62], [6.424, 9.516, 3.373], [2.583, 8.719, 4.305], [3.369, 9.595, 9.275], [8.457, 3.788, 2.21], [6.416, 7.244, 10.658]], "Zr": [[1.861, 5.39, 4.35], [7.151, 2.923, 6.892], [2.294, 4.65, 8.089], [9.922, 10.539, 7.974], [3.795, 1.881, 4.297], [2.892, 3.633, 1.725], [5.414, 4.031, 9.569], [4.755, 7.032, 2.474]]}}, "run_times": ["melt and quench on the learned potential PET-MAD-S 1.6 (with VASP's single points, to correct its pressure), 6 runs (98 to 103 atoms): 3,324 to 7,397 s each on 4 vCPUs (AMD EPYC, Intel Xeon).", "r²SCAN+rVV10 relaxation in VASP, 6 runs (98 to 103 atoms): 235 to 443 s each on 16 vCPUs (AMD EPYC, Intel Xeon).", "r²SCAN response to a field in VASP, 4 runs (98 to 103 atoms): 933 to 1,593 s each on 16 vCPUs (AMD EPYC).", "r²SCAN+rVV10 force constants in VASP, 4 runs (98 to 103 atoms): 366 to 586 s each on 16 vCPUs (AMD EPYC, Intel Xeon).", "r²SCAN+rVV10 elastic constants in VASP, 6 runs (98 to 103 atoms): 565 to 1,514 s each on 16 vCPUs (AMD EPYC, Intel Xeon).", "HSE06 levels in VASP, 4 runs (98 to 103 atoms): 94 to 191 s each on 16 vCPUs (Intel Xeon).", "r²SCAN optical spectrum in VASP, 4 runs (98 to 103 atoms): 366 to 801 s each on 16 vCPUs (AMD EPYC, Intel Xeon)."]}